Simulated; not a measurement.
{"formula": "SnGe3", "space_group": "P-4m2", "property": "dilute substitutional solute", "of": {"solute": "Si"}, "method": {"name": "r²SCAN supercell, relaxed in a fixed cell and corrected for its strain", "program": "dft", "known_error": "In pure non-magnetic metals, plain r²SCAN missed 22 measured heats of solution by 0.13 eV on average and up to 0.5, 32 changes of volume by 0.6 Å³ and up to 3.8, with transition metals' the worst, and 18 bindings with a vacancy by 0.07 eV and up to 0.2, and all three heats at saturation were 0.3 to 0.7 eV too high; no compound was checked."}, "notes": ["One atom of Si took the place of one of Sn or Ge in a supercell of 48 atoms that repeats every 11.1 Å, and the atoms were relaxed in the fixed cell. Each of three unlike sites was calculated.", "No site between the atoms was calculated. Each relaxation kept its starting symmetry, so a lower form with less would have been missed. Zero-point motion and the entropy of vibrations are left out.", "An element's sites are numbered in the order in which the structure lists them.", "The values leave out spin–orbit coupling.", "The remaining notes are on the crystal's structure and ground state.", "r²SCAN puts grey tin, the reference for Sn, about 0.1 eV per atom too far below white tin, the metal (against the real difference in Mehl et al., arXiv:2010.07168). So a metal's formation energy can be about 0.1 eV too high for each Sn atom, as our fit to measured intermetallics also finds, with a wide scatter. That changes its energy above the hull only where elemental Sn is a competing phase."], "caution": "Some of these results are doubtful; see the notes after them.", "structure": {"cell": {"a": 4.17, "c": 5.929}, "sites": [["Sn", "1a", 0, 0, 0], ["Ge", "1c", 0.5, 0.5, 0.5], ["Ge", "2g", 0, 0.5, 0.2675]], "relaxed_in": "r²SCAN", "starting_structure": "an ordered model of a disordered alloy, made by putting other elements into a structure from the Materials Project or the Crystallography Open Database and relaxing it with the learned potential PET-OMat"}, "values": {"replaces": "Sn", "heat_of_solution_from_its_element_eV": -0.04, "chemical_potential_of_the_replaced_atom_for_that_heat_from_its_element_eV": 0.0, "heat_of_solution_at_saturation_eV": -0.04, "change_of_volume_Å3_per_solute_atom": -16.1}, "ground_state": {"method": "r²SCAN", "program": "dft", "energy_above_hull_meV_per_atom": 48, "magnetic_order": "none"}, "notes_on_the_results": {"notes": ["Its heat of solution on Sn is −0.04 eV, counted from Si (space group Fd-3m), so dissolving it gives off heat. That is for the growth of the host that favours the solute most, with a chemical potential, counted from the element at 0 K, of 0.00 eV for Sn, in equilibrium with elemental Ge. It would be 0.10 eV on Ge1 and 0.16 eV on Ge2, in the growth that favours each. None of the compounds of Si that were calculated would form first in that growth, so the heat at saturation is the same. With little or no cost even then, it may dissolve far beyond the dilute limit, or form a compound that isn't listed. The host lies 48 meV per atom above its competing phases, which set the chemical potentials. Its own atoms' are on average that much higher, and one element's may be several times that, which would shift the heats.", "Relaxing moves the nearest atoms: 4 Ge by 0.18 Å inwards on average. By the cell's stress and the host's bulk modulus, each atom of Si would shrink the crystal by 16.1 Å³, or 63% of a mean atom's volume. For the fixed cell's strain, 0.03 eV has been taken off its energy there. For so large a misfit, larger cells changed the heats by up to 0.2 eV in our tests. No moment was put on the solute.", "Only the neutral solute was calculated. The host's bands only touch or overlap slightly, so the real crystal may have a gap, and a charged solute may then cost less.", "The remaining notes are on the crystal's structure and ground state.", "The ground state's bands, in r²SCAN, touch or overlap only slightly, and that functional can close a real gap."]}, "run_times": {"this_property": ["Choice of a supercell: 2 s on 16 vCPUs (AMD EPYC).", "r²SCAN single point (4 atoms, 1,680 k-points): 70 s on 4 vCPUs (AMD EPYC).", "r²SCAN single point, 5 runs: from 23 s (4 atoms, 1,680 k-points) to 3.9 min (48 atoms, 140 k-points) on 16 vCPUs (AMD EPYC), summing to 12 min.", "r²SCAN relaxation in a fixed cell, 6 runs (48 atoms, 12 k-points): from 36 s to 83 s (both of those: 4 steps) on 16 vCPUs, summing to 5.3 min.", "Together these used 4.7 vCPU-hours.", "Its runs, timed or not, include those on the perfect crystal, but not any shared ones behind its elements' energies and its competing phases."]}}